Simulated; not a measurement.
{"formula": "C10H14N8NiO2", "space_group": "C2/m", "property": "magnetic ground state among collinear orders", "method": {"name": "r²SCAN+rVV10", "program": "dft", "known_error": "On insulators without a U in our tests, it told rightly whether a magnet has a net moment or is an antiferromagnet in 124 of 135, missed measured ordered moments by 0.4 μB on average, and gave an order to 9 of 22 that really have none. Its competing phases and elements may have used any of our builds. Put on one zero, their energies agreed within 0.13 meV per atom in nine of ten, but about one magnetic run in fifty ended in another state."}, "notes": ["The moments are spins alone, and a site's is that within a sphere whose radius is about 0.4 of its atom's shortest bond.", "Without a U, the gap in r²SCAN+rVV10 of a compound with moments on an open d shell can be several times too narrow."], "caution": "Some of these results are doubtful; see the notes after them.", "structure": {"cell": {"a": 12.975, "b": 7.304, "c": 7.962, "beta": 112.14}, "sites": [["Ni", "2a", 0, 0, 0], ["C", "4i", 0.18, 0, 0.3473], ["C", "4i", 0.1868, 0, 0.6568], ["C", "4i", 0.3601, 0, 0.5952], ["C", "8j", 0.1151, 0.3456, 0.9289], ["O", "4i", 0.0763, 0, 0.2797], ["N", "4i", 0.2392, 0, 0.5246], ["N", "4i", 0.3705, 0, 0.1388], ["N", "8j", 0.105, 0.1998, 0.9808], ["H", "4i", 0.0969, 0, 0.5883], ["H", "4i", 0.2295, 0, 0.2621], ["H", "4i", 0.3886, 0, 0.4829], ["H", "8j", 0.108, 0.3783, 0.3213], ["H", "8j", 0.2128, 0.1211, 0.743]], "relaxed_in": "r²SCAN+rVV10", "starting_structure": "a measured one from the Crystallography Open Database"}, "values": {"magnetic_order": "ferromagnetic", "kind_of_order_is_decided_in_this_method": false, "net_moment_μB_per_formula_unit": 2.0, "magnetisation_T": 0.067, "site_moments_μB": {"Ni": 1.66, "O": 0.04}, "list_of_orders": [{"order": "spins opposed in all of the Ni–Ni pairs at 7.30 Å, half at 7.44 Å and none at 7.96 Å", "energy_meV_per_magnetic_atom": -0.5}, {"order": "spins opposed in all of the Ni–Ni pairs at 7.30 Å, half at 7.44 Å and all at 7.96 Å", "energy_meV_per_magnetic_atom": -0.5}, {"order": "spins opposed in none of the Ni–Ni pairs at 7.30 Å, none at 7.44 Å and all at 7.96 Å", "energy_meV_per_magnetic_atom": 0.0}, {"order": "parallel spins", "energy_meV_per_magnetic_atom": 0}]}, "ground_state": {"method": "r²SCAN+rVV10", "program": "dft", "energy_above_hull_meV_per_atom": 225}, "notes_on_the_results": {"notes": ["By their coarse meshes of k-points, the list's energies can be several meV off.", "The magnetic order is undecided, since the lowest states are too close to rank with confidence. One of them has opposed spins and no net moment, and the values are for another. The spins lie 7.3 Å or more apart and hardly couple, so they would be paramagnetic at all but the lowest temperatures.", "No state is clearly lower than this one, of those found from seven collinear starts. The list's distances and energies, per Ni, are from rougher runs with fewer k-points, on the structure relaxed from parallel spins. With the full k-points, and relaxed only where that promised a gain, the best other state lies 0.5 meV per Ni lower. That is so slight that parallel spins are shown by convention. The gap depends on the order: in r²SCAN+rVV10 and on the same k-points, another state, with opposed spins and no net moment, has a gap that is 0.26 eV wider. The list leaves out further states, from 0.0 up.", "Removing the spin costs 1.8 eV with no atom moved, so that wasn't relaxed."]}}